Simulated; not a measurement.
{"formula": "Sc2MgAu2", "space_group": "P4/mbm", "property": "optical response and colour of a metal", "method": {"name": "r²SCAN", "program": "dft", "known_error": "In our tests on 21 metals, its reflectance near 633 nm missed the measured one by 4 percentage points in the median, but by 19 to 28 in copper, TiN and AuAl₂, and in an earlier test by 38 in VN."}, "notes": ["The spectrum is that of independent particles, without local fields or spin–orbit coupling. The free electrons' damping isn't calculated, but taken as 0.1 eV. The transitions between bands are smeared by 0.1 eV, and their lifetimes, which would smooth peaks and dips, are left out.", "A reflectance is a flat surface's at normal incidence, and the colour is that of its mirror reflection in daylight. They and ε are means over polarisations. The film is free-standing and has that mean ε, and the sunlight is AM1.5G. The sphere is far smaller than the wavelength, and a value for a range is a mean over photon energy.", "r²SCAN puts the filled d bands of Au too high, so any transitions from them begin too low, in a true metal by some tenths of an eV.", "The lowest plasmon is taken as the first energy at which ε₁ rises through zero with an ε₂ under 2, or under 5 if that zero is sharp. The strongest peak of energy loss can lie far higher."], "values": {"unscreened_plasma_energy_of_free_electrons_eV": 3.99, "least_unscreened_plasma_energy_over_polarisations_eV": 3.58, "polarisation_of_plasmon_and_onset": "along c", "lowest_plasmon_eV": 4.8, "interband_onset_eV": null, "width_of_clear_window_above_plasmon_eV": 0.0, "reflectance_percent": {"450 nm": 55, "550 nm": 59, "633 nm": 58, "650 nm": 59}, "permittivity_at_633_nm": {"ε1": -5.3, "ε2": 16}, "interband_ε2": {"0.5 eV": 68, "0.75 eV": 42, "1 eV": 36, "1.25 eV": 26, "1.5 eV": 19, "2 eV": 16, "3 eV": 6.8, "5 eV": 8.7}, "plasmonic_quality_−ε1/ε2_at_633_nm": 0.33, "colour_CIELAB": {"L*": 81, "a*": -1, "b*": 4, "C*": 4}, "sunlight_absorbed_by_an_opaque_piece_percent": 38, "daylight_through_a_10_nm_film_percent": 30, "width_of_hyperbolic_range_eV": 0.0, "absorption_of_a_small_sphere_in_water_um2_per_um3": {"400 to 700 nm": 25, "700 to 1350 nm": 5.7}, "mean_interband_ε2_from_800_to_2500_nm": 36}, "structure": {"cell": {"a": 7.676, "c": 3.457}, "sites": [["Sc", "4g", 0.1608, 0.6608, 0], ["Mg", "2b", 0, 0, 0.5], ["Au", "4h", 0.3632, 0.8632, 0.5]], "relaxed_in": "r²SCAN", "starting_structure": "a calculated one from the Open Quantum Materials Database"}, "ground_state": {"method": "r²SCAN", "program": "dft", "energy_above_hull_meV_per_atom": 0, "magnetic_order": "none"}, "notes_on_the_results": {"notes": ["The free electrons' plasma energy is 3.99 eV (3.6 across c and 4.7 along c). The plasmon is given for light polarised along c, where the crystal conducts best. With the transitions between bands, the lowest plasmon lies at 4.80 eV, where that polarisation's ε₁ rises through zero and ε₂, with the free electrons' part, is 4.2. With such a loss a zero counts only if its width is under a fifth of its energy, and this one's width is 0.81 eV. By axis, the lowest plasmons are: none under 8 eV (a zero at 3.49 eV is too damped) across c and 4.80 eV along c.", "Up to 8 eV, the mean ε₂ of the transitions between bands has a local peak of 8.8 at 5.1 eV. For light polarised along c, the ε₂ of the transitions between bands is already over 1 at 0.3 eV, the lowest energy that is looked at, so no onset is given. It is over 1 at the plasmon, so no clear window, in which it would stay under 1, opens there.", "At 633 nm, depending on the polarisation, it reflects 56% across c and 62% along c, a contrast of 5 points by the unrounded values.", "Between 0.5 and 5 eV, a small sphere of it in water absorbs with its most prominent peak at 3.23 eV, where its cross-section for each volume is 55 μm² per μm³ and ε is −1.4 + 5.4i for the polarisation that absorbs most. The sphere's plasmon needs ε₁ near −3.5 and a small ε₂.", "From 3.50 eV to 4.80 eV, ε₁ is negative for one polarisation and positive for another, and that is the widest of several such stretches. But to count as hyperbolic it has to be larger in size than ε₂ in both, and no such range is 0.05 eV wide. Within that stretch it comes nearest at 4.08 eV, where ε is 2.6 + 4.3i across c and −1.8 + 5.7i along c."]}, "run_times": {"this_property": ["r²SCAN single point with independent-particle optics (10 atoms, 288 k-points, 144-point k-mesh for the optics, 153 bands, k·p interpolation between the k-points): 90 s on 4 vCPUs (AMD EPYC)."]}}